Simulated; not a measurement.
{"series": "Capture at the (+2/+1) level of In_Ga in wurtzite GaN, alone and with a neighbouring defect", "what_changes": "the neighbour", "about": "These values are gathered from the members' own records, and the series may have further members that aren't given here. A pair of members is compared in the methods that have both. The methods disagree on it if two put it in opposite orders, each by more than any stated margin, and it's otherwise too close to tell if one is within that margin. Signs are counted likewise. A percentage is null where the mean size is within the margin. Agreement between methods doesn't show that they're right.", "quantities": [{"quantity": "the level above the valence band, in eV", "methods_and_checks": ["DFT, in supercells of 120 to 224 sites, with the screened hybrid HSE06, r²SCAN with 1/ε∞ of exact exchange (DD-r²SCAN), the middle-range hybrid HISS and plain r²SCAN. Each has its own band edges and its own curves, along the line between the two charges' minima. A small v is a vacancy. HSE06's levels passed their lab check, missing 55 measured ones, mostly in Si, Ge and GaN, by 0.13 eV on average (10% of the gap), while HISS's and r²SCAN's failed it. HSE06's differences within a host missed by 0.14 eV, nearly their own mean size, its only three in oxides were about 0.4 eV too shallow, and no gate oxide or silicon nitride was checked."], "members": [{"member": "In_Ga–v_N", "note": "It's outside the gap in r²SCAN.", "HSE06": 0.08, "DD-r²SCAN": 0.34, "HISS": 0.49, "r²SCAN": -0.42}, {"member": "In_Ga–N_i", "note": "It's outside the gap in r²SCAN.", "HSE06": 0.29, "DD-r²SCAN": 0.38, "HISS": 0.51, "r²SCAN": -0.18}, {"member": "F_N–In_Ga", "note": "+1 is never the stable charge.", "HSE06": 2.53, "DD-r²SCAN": 2.77, "HISS": 3.03, "r²SCAN": 1.94}, {"member": "In_Ga–P_N", "note": "Its own record has further notes. It's outside the gap in r²SCAN.", "DD-r²SCAN": 0.21, "HISS": 0.47, "r²SCAN": -0.67}, {"member": "In_Ga–Mn_Ga", "HSE06": 0.43, "DD-r²SCAN": 0.57, "r²SCAN": 0.37}, {"member": "In_Ga–Ga_i", "note": "+2 is never the stable charge.", "HSE06": 1.99, "DD-r²SCAN": 2.24, "HISS": 2.35, "r²SCAN": 1.46}]}, {"quantity": "the mean of the two charges' relaxation energies, in eV", "methods_and_checks": ["DFT, in supercells of 120 to 224 sites, with the screened hybrid HSE06, r²SCAN with 1/ε∞ of exact exchange (DD-r²SCAN), the middle-range hybrid HISS and plain r²SCAN. Each has its own band edges and its own curves, along the line between the two charges' minima. A small v is a vacancy. These missed their lab check: 20 in HSE06, mostly in GaN, were too large by 0.17 eV on average (53% of their mean), as an offset and not a factor, though changes within a host were good to 28%."], "members": [{"member": "In_Ga–v_N", "note": "r²SCAN's rests on an extended curve.", "HSE06": 0.74, "DD-r²SCAN": 0.76, "HISS": 0.86}, {"member": "In_Ga–N_i", "note": "DD-r²SCAN's and r²SCAN's rest on an extended curve.", "HSE06": 0.98, "HISS": 1.17, "r²SCAN": 0.76}, {"member": "F_N–In_Ga", "note": "+1 is never the stable charge. HSE06's, DD-r²SCAN's, HISS's and r²SCAN's rest on an extended curve.", "HSE06": 0.96, "DD-r²SCAN": 1.03, "HISS": 1.08}, {"member": "In_Ga–P_N", "note": "Its own record has further notes. HSE06's, DD-r²SCAN's and r²SCAN's rest on an extended curve.", "HSE06": 1.64, "DD-r²SCAN": 1.68, "HISS": 1.95}, {"member": "In_Ga–Mn_Ga", "HSE06": 0.7, "HISS": 0.73, "r²SCAN": 0.61}, {"member": "In_Ga–Ga_i", "note": "+2 is never the stable charge.", "HSE06": 0.89, "DD-r²SCAN": 0.92, "r²SCAN": 0.79}]}, {"quantity": "the classical barrier to capturing an electron, in eV, where the level is in the gap and the curves give one under 2.5", "methods_and_checks": ["DFT, in supercells of 120 to 224 sites, with the screened hybrid HSE06, r²SCAN with 1/ε∞ of exact exchange (DD-r²SCAN), the middle-range hybrid HISS and plain r²SCAN. Each has its own band edges and its own curves, along the line between the two charges' minima. A small v is a vacancy. These missed their lab check: half of 16 in HSE06 were 0.12 to 2.3 eV where the measured activation energy is under 0.09, so a high one doesn't show that the real capture is slow."], "members": [{"member": "In_Ga–v_N", "note": "HISS's rests on an extended curve."}, {"member": "In_Ga–N_i", "note": "DD-r²SCAN's rests on an extended curve."}, {"member": "F_N–In_Ga", "note": "+1 is never the stable charge. HSE06's, DD-r²SCAN's, HISS's and r²SCAN's rest on an extended curve.", "HSE06": 0.01, "DD-r²SCAN": 0.0, "HISS": 0.0, "r²SCAN": 0.03}, {"member": "In_Ga–P_N", "note": "Its own record has further notes. HSE06's is 0.2 to 0.4, by where the extension begins."}, {"member": "In_Ga–Mn_Ga", "note": "HSE06's, DD-r²SCAN's and r²SCAN's rest on an extended curve."}, {"member": "In_Ga–Ga_i", "note": "+2 is never the stable charge. r²SCAN's rests on an extended curve.", "HSE06": 0.07, "r²SCAN": 0.01}]}, {"quantity": "the classical barrier to capturing a hole, in eV, where the level is in the gap and the curves give one under 2.5", "methods_and_checks": ["DFT, in supercells of 120 to 224 sites, with the screened hybrid HSE06, r²SCAN with 1/ε∞ of exact exchange (DD-r²SCAN), the middle-range hybrid HISS and plain r²SCAN. Each has its own band edges and its own curves, along the line between the two charges' minima. A small v is a vacancy. These missed their lab check: half of 16 in HSE06 were 0.12 to 2.3 eV where the measured activation energy is under 0.09, so a high one doesn't show that the real capture is slow."], "members": [{"member": "In_Ga–v_N", "DD-r²SCAN": 0.05, "HISS": 0.03}, {"member": "In_Ga–N_i", "DD-r²SCAN": 0.09, "HISS": 0.09}, {"member": "F_N–In_Ga", "note": "+1 is never the stable charge."}, {"member": "In_Ga–P_N", "note": "Its own record has further notes."}, {"member": "In_Ga–Mn_Ga", "HSE06": 0.02, "DD-r²SCAN": 0.0, "HISS": 0.03, "r²SCAN": 0.02}, {"member": "In_Ga–Ga_i", "note": "+2 is never the stable charge."}]}]}